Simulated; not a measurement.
{"formula": "Sc3Ni2RhSn3", "space_group": "P-62m", "property": "band gap", "method": {"name": "HSE06, without phonons or spin–orbit coupling", "program": "dft", "known_error": "In our tests HSE06 closed several narrow gaps, of up to 0.3 eV, and an optical one of 0.75 eV. A zero can also be false where the real crystal has a lower symmetry."}, "structure": {"cell": {"a": 7.312, "c": 3.507}, "sites": [["Sc", "3f", 0.3934, 0, 0], ["Ni", "2d", "1/3", "2/3", 0.5], ["Rh", "1a", 0, 0, 0], ["Sn", "3g", 0.719, 0, 0.5]], "relaxed_in": "r²SCAN", "starting_structure": "a calculated one from the Open Quantum Materials Database"}, "values": {"band_gap_eV": 0.0, "band_gap_with_spin_orbit_eV": null}, "ground_state": {"method": "r²SCAN", "program": "dft", "energy_above_hull_meV_per_atom": 15, "band_gap_eV": 0.0, "band_gap_with_spin_orbit_eV": 0.0, "magnetic_order": "none"}, "notes_on_the_results": {"notes": ["HSE06 with spin–orbit coupling wasn't run, since so plain a metal would have no gap with it either."]}, "run_times": {"this_property": ["HSE06 single point with band energies (9 atoms, 128 k-points, bands at 5 k-points): 36 s on 16 vCPUs (AMD EPYC)."]}}